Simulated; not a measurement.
{"formula": "K4MgU3N8", "space_group": "R-3m", "property": "Bader charges", "method": {"name": "r²SCAN, with Bader's analysis of the density", "program": "our DFT code", "known_error": "In our tests on over 100 crystals, our DFT code's and VASP's mean charges of an element differed by 0.01 e in the median, and by about 0.3 e at most, in perchlorates, where our DFT code's match a calculation with all the electrons."}, "notes": ["Sites are numbered by element in the order of the structure's list, and are given only where an element's atoms differ by 0.05 e or more.", "A Bader charge is not an oxidation state: in a salt it's usually smaller, and in an alloy it also counts how the atoms share the space.", "Our own script averages the atoms' charges, and gives any maximum of the density on a bond between two like atoms of a non-metal or metalloid to those atoms.", "The values leave out spin–orbit coupling.", "The remaining notes are on the crystal's structure and ground state.", "In our tests against measurement, r²SCAN bound U₂N₃ too strongly, by 0.12 to 0.15 eV per atom, though it had UN's formation energy right.", "The gap in r²SCAN is typically 20 to 30% too narrow, by our tests.", "With spin–orbit coupling a gap in r²SCAN is usually too narrow, so it needn't be nearer the real one than the gap without."], "values": {"mean_charges_e": {"K": 0.78, "Mg": 1.73, "U": 2.48, "N": -1.54}, "charges_of_unlike_sites_e": {"N1": -1.49, "N2": -1.55}, "mean_basin_volumes_Å3": {"K": 19.1, "Mg": 5.8, "U": 15.8, "N": 16.5}}, "structure": {"cell": {"a": 6.91, "c": 18.956}, "sites": [["K", "3a", 0, 0, 0], ["K", "9e", 0.5, 0, 0], ["Mg", "3b", 0, 0, 0.5], ["U", "9d", 0.5, 0, 0.5], ["N", "6c", 0, 0, 0.2222], ["N", "18h", 0.1535, 0.8465, 0.1129]], "relaxed_in": "r²SCAN", "starting_structure": "a calculated one from the Alexandria database"}, "ground_state": {"method": "r²SCAN", "program": "our DFT code", "energy_above_hull_meV_per_atom": 14, "magnetic_order": "none"}, "run_times": {"this_property": ["Our DFT code, r²SCAN single point with Bader charges (16 atoms, 196 k-points): 43 s on 4 vCPUs (AMD EPYC)."]}}